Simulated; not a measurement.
{"material": "P6/mmm NbAu₂(10-10) on P4/mmm CuAu(101)", "family": "joints between two conductors", "design": {"substrate": "CuAu", "film": "NbAu2", "fit": 1}, "method": "One abrupt interface between two stoichiometric slabs in vacuum, at 0 K, with the film strained to the substrate. Indices are on the axes of each space group's standard setting. Each crystal was relaxed beforehand in r²SCAN+rVV10 in VASP. The learned potential PET-MAD ranked its faces and endings, and with D3 chose the arrangement, and but for magnetic metals and some other magnets set the film's thinning and inner displacements and each slab's far face, which DFT holds as they are. r²SCAN+rVV10 in our DFT code (PAW, 480 eV, dipole correction) relaxed up to 6 Å on each side of the interface, and the same atoms of each slab alone, for up to three pairs of endings. The values are those of the pair with the highest work of separation less the cost of its two cuts, which is the potential's less what the bare slabs gain in DFT.", "check_against_measurements": {"summary": "The works were compared with published values for 30 pairs. The 6 pairs of solid elements, whose values rest on estimated surface energies, were 0.27 J/m² off (root mean square), but the 24 of a metal on a carbide, nitride or boride, mostly measured as liquid drops and then raised by 28% (the median by which the solid metals' calculated surface energies exceed their liquids' measured surface tensions), were 1.3 J/m² too high on average, and their differences hardly beat predicting none (1.15 against 1.26 J/m²). The work functions of 41 faces, nearly all of elements, were 0.31 eV off, and 0.11 eV too low on average. Works between other compounds, and the distance, are unchecked. About a fifth of the library was added after this comparison: most of its magnets, ordered alloys and semimetals, every crystal of over 24 atoms, and those with Pr, Nd or a noble gas.", "properties": {"work of separation": {"bar": "missed, with an error in a change of 1.18 J/m², against a bar of 0.45 and 1.44 for predicting no change", "least_change_taken_as_resolved": "1.45 J/m²"}, "contact potential": {"bar": "missed, with an error in a change of 0.41 eV, against a bar of 0.30 and 0.82 for predicting no change", "least_change_taken_as_resolved": "0.45 eV"}}}, "warnings": ["Nothing tests how far the two crystals would react in time, or whether this interface could be grown. Other faces, endings or oxygen contents can give very different values."], "caution": "Some of these results are doubtful; see the notes after them.", "substrate": {"formula": "CuAu", "space_group": "P4/mmm", "face": "(101)", "cells_in_the_ending": 1, "outer_planes_before_relaxing": "CuAu, CuAu at 2.2 Å", "on_the_relaxed_bare_face": "each element's outermost atom lies at a depth of 0.0 Å for Au and 0.1 Å for Cu", "bare_work_function_eV": 5.05}, "film": {"formula": "NbAu2", "space_group": "P6/mmm", "face": "(10-10)", "cells_in_the_ending": 1, "outer_planes_before_relaxing": "Nb, Au at 1.3 Å, Au at 2.7 Å", "on_the_relaxed_bare_face": "each element's outermost atom lies at a depth of 0.0 Å for Nb and 0.8 Å for Au", "note": "The lattice lengths are the unstrained crystal's, and the bare levels the strained film's.", "bare_work_function_eV": 4.07}, "fit": "5 cells of NbAu₂(10-10) on 5 of CuAu(101), with [1-21-6] along [12-1], in 65.0 Å² and 105 atoms; the film is strained by +2.3% and +0.0% in the plane and −0.8% along its normal", "values": {"work_of_separation_J_per_m2": 3.46, "shortest_distance_across_A": 2.56, "contact_potential_eV": -0.98}, "standard_errors": {}, "definitions": {"work_of_separation_J_per_m2": "The energy to part the interface into two relaxed slabs, with the film still strained.", "shortest_distance_across_A": "The shortest distance between an atom of the substrate and one of the film.", "contact_potential_eV": "The film's work function less the substrate's, on the bare faces that join."}, "search": ["the learned potential PET-MAD, with D3's dispersion, relaxed 30 placings of 3 pairs of endings, and has a work of separation of 3.82 J/m² for this one", "CuAu ends, before relaxing and in one cell of its face, in CuAu, CuAu at 2.2 Å", "NbAu₂ ends, before relaxing and in one cell of its face, in Nb, Au at 1.3 Å, Au at 2.7 Å", "CuAu's (101) is (111) on the fcc-like axes that are often used for it"], "other_endings": ["in the same DFT with NbAu₂ ending in Au, Nb at 1.3 Å, Au at 2.7 Å, which ranks 0.49 J/m² behind: contact potential +0.30 eV and work of separation 2.88 J/m², with a bare work function of 5.35 eV for NbAu₂ and Au–Cu nearest across (its joined cell's furthest atom, of Cu, moved 0.91 Å)", "in the same DFT with NbAu₂ ending in Au, Au at 1.3 Å, Nb at 2.7 Å, which ranks 1.21 J/m² behind: contact potential −0.75 eV and work of separation 2.28 J/m², with a bare work function of 4.30 eV for NbAu₂ and Au–Cu nearest across (its joined cell's furthest atom, of Cu, moved 0.76 Å)"], "bonding": "shortest distance across 2.56 Å (Nb–Cu, the film's atom first); contacts within 1.17 times their covalent radii and 0.7 Å of both atoms' shortest: Nb–Cu 15.4 per nm² at 2.56–3.37 Å, Nb–Au 15.4 per nm² at 2.65–3.14 Å, Au–Cu 4.6 per nm² at 2.71–2.79 Å, Au–Au 4.6 per nm² at 2.94–3.06 Å", "structure": {"cell_A": [[-5.796, 4.488, 0.0], [-2.898, -8.976, 0.0], [0.0, 0.0, 38.4]], "symbols": "Cu Au Cu Au Cu Au Cu Au Cu Au Cu Au Cu Au Cu Au Cu Au Cu Au Cu Au Cu Au Cu Au Cu Au Cu Au Cu Au Cu Au Cu Au Cu Au Cu Au Cu Au Cu Au Cu Au Cu Au Cu Au Cu Au Cu Au Cu Au Cu Au Cu Au Au Au Nb Au Au Nb Au Au Nb Au Au Nb Au Au Nb Au Au Nb Au Au Nb Au Au Nb Au Au Nb Au Au Nb Au Au Nb Au Au Nb Au Au Nb Au Au Nb Au Au Nb", "substrate_atoms": 60, "positions_from_the_learned_potential_A": [[-5.8, -0.55, 7.48], [-4.35, -2.82, 7.38], [-5.8, -3.08, 9.61], [-4.35, -0.84, 9.67], [-5.8, -1.13, 11.85], [-4.35, -3.37, 11.85], [-5.79, -3.72, 14.04], [-4.32, -1.49, 14.03], [-5.85, -1.79, 16.13], [-4.44, -3.97, 16.33], [-5.8, -3.91, 18.95], [-4.58, -1.43, 18.34], [-5.8, 3.94, 7.48], [-4.35, 1.67, 7.38], [-5.8, 1.41, 9.61], [-7.24, -5.33, 9.67], [-5.8, 3.36, 11.85], [-4.35, 1.12, 11.85], [-5.82, 0.75, 14.04], [-4.35, 2.99, 14.08], [-5.83, 2.71, 16.28], [-4.32, 0.4, 16.14], [-6.26, 0.3, 19.34], [-4.27, 2.12, 18.26], [-2.9, -0.55, 7.48], [-1.45, -2.82, 7.38], [-2.9, -3.08, 9.61], [-1.45, -0.84, 9.67], [-2.9, -1.13, 11.85], [-1.45, -3.37, 11.85], [-2.9, -3.72, 14.15], [-1.45, -1.5, 14.06], [-2.8, -1.83, 16.41], [-1.4, -4.04, 16.35], [-3.03, -3.72, 18.38], [-1.16, -1.85, 18.8], [-5.8, -5.04, 7.48], [-4.35, -7.31, 7.38], [-2.9, 1.41, 9.61], [-4.35, -5.33, 9.67], [-5.8, -5.61, 11.85], [-1.45, 1.12, 11.85], [-2.88, 0.77, 14.01], [-4.35, -5.94, 14.03], [-5.71, -6.28, 16.24], [-1.39, 0.47, 16.18], [-2.54, 0.2, 18.43], [-4.43, -6.34, 18.85], [-2.9, -5.04, 7.48], [-7.25, -2.82, 7.38], [-2.9, -7.57, 9.61], [-7.24, -0.84, 9.67], [-2.9, -5.61, 11.85], [-7.24, -3.37, 11.85], [-2.86, -8.23, 14.02], [-7.28, -1.46, 14.03], [-3.06, -6.22, 16.27], [-7.21, -4.01, 16.26], [-8.53, -4.2, 18.41], [-7.39, -1.75, 18.33], [-2.51, -6.12, 31.02], [-4.82, -6.57, 29.69], [-2.79, -4.77, 28.42], [-4.83, -6.57, 27.02], [-4.25, 1.96, 25.78], [-5.11, -5.23, 24.41], [-2.47, -6.14, 23.13], [-4.82, -6.59, 21.68], [-2.79, -4.83, 20.65], [-3.09, -3.42, 31.02], [-5.4, -3.87, 29.69], [-3.37, -2.08, 28.42], [-5.41, -3.88, 27.02], [-7.72, -4.32, 25.78], [-5.68, -2.53, 24.39], [-3.12, -3.45, 23.12], [-5.41, -3.89, 21.58], [-3.34, -2.13, 20.61], [-7.72, -4.32, 31.02], [-1.35, -0.28, 29.69], [-8.01, -2.98, 28.42], [-1.35, -0.29, 27.02], [-3.67, -0.73, 25.78], [-1.63, 1.06, 24.39], [-7.7, -4.35, 23.12], [-1.34, -0.3, 21.59], [-8.0, -3.01, 20.66], [-4.25, 1.96, 31.02], [-6.56, 1.51, 29.69], [-4.53, 3.3, 28.42], [-6.56, 1.51, 27.02], [-3.09, -3.43, 25.78], [-1.05, -1.64, 24.4], [-4.24, 1.94, 23.11], [-6.56, 1.51, 21.69], [-4.55, 3.34, 20.58], [-3.67, -0.73, 31.02], [-5.98, -1.18, 29.69], [-3.95, 0.61, 28.42], [-5.99, -1.18, 27.02], [-2.51, -6.12, 25.78], [-6.27, 0.16, 24.41], [-3.64, -0.75, 23.11], [-5.95, -1.19, 21.64], [-3.9, 0.59, 20.62]], "relaxed_positions_A": [[-5.8, -0.55, 7.48], [-4.35, -2.82, 7.38], [-5.8, -3.08, 9.61], [-4.35, -0.84, 9.67], [-5.8, -1.13, 11.85], [-4.35, -3.37, 11.85], [-5.8, -3.74, 14.03], [-4.31, -1.51, 14.08], [-5.86, -1.79, 16.17], [-4.4, -3.96, 16.31], [-5.74, -3.93, 18.95], [-4.58, -1.43, 18.37], [-5.8, 3.94, 7.48], [-4.35, 1.67, 7.38], [-5.8, 1.41, 9.61], [-7.24, -5.33, 9.67], [-5.8, 3.36, 11.85], [-4.35, 1.12, 11.85], [-5.83, 0.73, 14.05], [-4.35, 2.96, 14.12], [-5.87, 2.7, 16.35], [-4.31, 0.45, 16.16], [-6.3, 0.28, 19.35], [-4.3, 2.18, 18.31], [-2.9, -0.55, 7.48], [-1.45, -2.82, 7.38], [-2.9, -3.08, 9.61], [-1.45, -0.84, 9.67], [-2.9, -1.13, 11.85], [-1.45, -3.37, 11.85], [-2.88, -3.75, 14.12], [-1.45, -1.52, 14.08], [-2.77, -1.81, 16.45], [-1.42, -4.06, 16.37], [-3.02, -3.7, 18.4], [-1.2, -1.82, 18.99], [-5.8, -5.04, 7.48], [-4.35, -7.31, 7.38], [-2.9, 1.41, 9.61], [-4.35, -5.33, 9.67], [-5.8, -5.61, 11.85], [-1.45, 1.12, 11.85], [-2.85, 0.74, 14.02], [-4.37, -5.95, 14.02], [-5.68, -6.26, 16.3], [-1.38, 0.47, 16.23], [-2.58, 0.22, 18.45], [-4.43, -6.34, 18.8], [-2.9, -5.04, 7.48], [-7.25, -2.82, 7.38], [-2.9, -7.57, 9.61], [-7.24, -0.84, 9.67], [-2.9, -5.61, 11.85], [-7.24, -3.37, 11.85], [-2.88, -8.24, 14.02], [-7.26, -1.49, 14.03], [-3.01, -6.24, 16.21], [-7.21, -4.04, 16.25], [-8.46, -4.27, 18.44], [-7.42, -1.79, 18.34], [-2.53, -6.16, 31.09], [-4.84, -6.61, 29.76], [-2.81, -4.82, 28.49], [-4.84, -6.61, 27.1], [-4.27, 1.92, 25.85], [-5.14, -5.27, 24.43], [-2.53, -6.15, 23.19], [-4.85, -6.61, 21.7], [-2.85, -4.85, 20.68], [-3.11, -3.47, 31.09], [-5.42, -3.92, 29.76], [-3.39, -2.13, 28.49], [-5.42, -3.92, 27.1], [-7.74, -4.37, 25.85], [-5.72, -2.56, 24.42], [-3.13, -3.46, 23.19], [-5.45, -3.91, 21.68], [-3.43, -2.18, 20.67], [-7.74, -4.36, 31.09], [-1.37, -0.33, 29.76], [-8.02, -3.02, 28.49], [-1.37, -0.33, 27.1], [-3.69, -0.78, 25.85], [-1.66, 1.02, 24.42], [-7.76, -4.36, 23.2], [-1.39, -0.33, 21.65], [-8.03, -3.02, 20.71], [-4.27, 1.92, 31.09], [-6.58, 1.47, 29.76], [-4.55, 3.26, 28.49], [-6.58, 1.46, 27.1], [-3.11, -3.47, 25.85], [-1.08, -1.69, 24.44], [-4.26, 1.92, 23.18], [-6.59, 1.47, 21.75], [-4.57, 3.34, 20.68], [-3.69, -0.77, 31.09], [-6.0, -1.22, 29.76], [-3.97, 0.57, 28.49], [-6.0, -1.23, 27.1], [-2.53, -6.16, 25.85], [-6.29, 0.13, 24.44], [-3.69, -0.77, 23.17], [-6.01, -1.21, 21.69], [-3.96, 0.59, 20.67]], "largest_force_eV_per_A": 0.078}, "notes_on_the_results": {"warnings": ["The calculated cell of CuAu differs in shape from its measured one by over 5%, so the fit and the strains may not be the real crystal's."]}, "run_times": ["structure search with the learned potential PET-MAD and D3 (105 atoms): 145 s on 16 vCPUs (AMD EPYC).", "r²SCAN+rVV10 relaxation of a slab in our DFT code, 7 runs (45 to 105 atoms): 26 to 256 s each on 16 vCPUs (AMD EPYC, Intel Xeon).", "r²SCAN+rVV10 single point of a slab in our DFT code, 7 runs (45 to 105 atoms): 32 to 712 s each on 16 vCPUs (AMD EPYC, Intel Xeon)."]}